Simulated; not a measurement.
{"formula": "LaScPt2Zn", "space_group": "I-4m2", "property": "electric field gradients and quadrupole couplings", "method": {"name": "r²SCAN", "program": "dft", "known_error": "These runs use's own PAW data, which differ from the ground state's."}, "notes": ["The gradients are for atoms at rest. Vzz is the tensor's principal value of largest size. A coupling is the size of eQVzz/h, for the isotope's tabulated quadrupole moment Q (Stone, IAEA, INDC(NDS)-0833, 2021).", "Spin–orbit coupling is left out, which can move the gradients at and beside Pt. In our tests it moved some heavy elements' by next to nothing, and Bi's in Bi₂Se₃ by over half.", "We haven't compared a gradient at Pt with measurement, so the known error doesn't cover it."], "caution": "Some of these results are doubtful; see the notes after them.", "structure": {"cell": {"a": 4.094, "c": 12.432}, "sites": [["La", "2a", 0, 0, 0], ["Sc", "2c", 0, 0.5, 0.25], ["Pt", "4e", 0, 0, 0.3894], ["Zn", "2d", 0, 0.5, 0.75]], "relaxed_in": "r²SCAN", "starting_structure": "a calculated one from the Alexandria database"}, "values": {"sites": {"La": {"Vzz_1e21_V_per_m2": 10.6, "asymmetry": 0.0, "isotope": "139La", "quadrupole_coupling_size_MHz": 52.6, "highest_NQR_line_MHz": 11.3}, "Sc": {"Vzz_1e21_V_per_m2": 1.21, "asymmetry": 0.0, "isotope": "45Sc", "quadrupole_coupling_size_MHz": 6.43, "highest_NQR_line_MHz": 1.38}, "Pt": {"Vzz_1e21_V_per_m2": -31.4, "asymmetry": 0.99}, "Zn": {"Vzz_1e21_V_per_m2": -1.2, "asymmetry": 0.0, "isotope": "67Zn", "quadrupole_coupling_size_MHz": 3.54, "highest_NQR_line_MHz": 1.06}}}, "ground_state": {"method": "r²SCAN", "program": "dft", "energy_above_hull_meV_per_atom": 45, "magnetic_order": "none"}, "notes_on_the_results": {"notes": ["By Löwdin's projections in the DFT code, Pt's d orbitals hold 9.08 electrons, and dxy + dx²−y² − (dxz + dyz)/2 − dz² is +0.05, with z along the axis of Vzz. These counts move charge from anions to cations, so they compare only between sites with like neighbours, and to about 0.03 electron. A positive imbalance makes Vzz more positive, but uneven p orbitals, which aren't counted, often outweigh it.", "The gradient at Pt is what is left of large parts that cancel.", "At La, Sc and Zn, a coarser mesh of k-points may change the gradient by up to a quarter, or by 0.04 × 10²¹ V/m² where it is small.", "Where the asymmetry is near 1, Vzz's sign and axis say little."]}, "run_times": {"this_property": ["r²SCAN single point with electric field gradients (5 atoms, 4,000 k-points): 2.7 min on 4 vCPUs (Intel Xeon).", "r²SCAN single point with electric field gradients on a coarser k-mesh as a check (5 atoms, 1,944 k-points): 26 s on 4 vCPUs (Intel Xeon).", "r²SCAN single point (5 atoms, 864 k-points): 25 s on 4 vCPUs (AMD EPYC).", "Together these used 14 vCPU-minutes."]}}